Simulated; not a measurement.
{"formula": "Y2Cu4ZnGe3", "space_group": "P-4m2", "property": "band gap", "method": {"name": "HSE06, without phonons or spin–orbit coupling", "program": "dft", "known_error": "In our tests HSE06 closed several narrow gaps, of up to 0.3 eV, and an optical one of 0.75 eV. A zero can also be false where the real crystal has a lower symmetry."}, "structure": {"cell": {"a": 4.028, "c": 10.188}, "sites": [["Y", "2g", 0, 0.5, 0.245], ["Cu", "1a", 0, 0, 0], ["Cu", "1b", 0.5, 0.5, 0], ["Cu", "2g", 0, 0.5, 0.6353], ["Zn", "1c", 0.5, 0.5, 0.5], ["Ge", "1d", 0, 0, 0.5], ["Ge", "2g", 0, 0.5, 0.8651]], "relaxed_in": "r²SCAN", "starting_structure": "a calculated one from the Alexandria database"}, "values": {"band_gap_eV": 0.0}, "ground_state": {"method": "r²SCAN", "program": "dft", "energy_above_hull_meV_per_atom": 18, "band_gap_eV": 0.0, "magnetic_order": "none"}, "run_times": {"this_property": ["HSE06 single point with band energies (10 atoms, 147 k-points, bands at 8 k-points): 47 s on 16 vCPUs (AMD EPYC)."]}}